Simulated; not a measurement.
{"compound": "Ti(C9H16NO2)2(NEt2)2", "formula": "C26H52N4O4Ti", "g_per_mol": 532.6, "ligands_with_charges_guessed_from_their_bond_lengths": {"C9H16NO2": "COCCCN=C(C)C=C(C)[O-], bound by 1 N and 1 O in the start", "NEt2": "CC[N-]CC, bound by 1 N in the start"}, "crystal": "This packing is hypothetical. The start is the measured structure of Zr(C9H16NO2)2(NEt2)2 (at 104 K, Banerjee et al., 2014, doi:10.1039/c3dt52335g; COD 7028786), with its Zr replaced by Ti. A real crystal of the compound, if there is one, may pack or join in another way, which would probably make it less volatile. As it's used here, it's in C2/c and is made of molecules, with 2 C26H52N4O4Ti in a primitive cell.", "method": "Plane-wave PAW DFT in VASP 6.6.1, at 520 eV, without spin–orbit coupling. rev-vdW-DF2 relaxed the crystal, with its cell and in its starting symmetry unless a mode at Γ proved clearly unstable, and the free molecule. r²SCAN-D4, r²SCAN+rVV10 and, in all but the dearest crystals, PBE0-D4 are single points on those structures. The compound is taken to stay this crystal and to evaporate whole: melting, other crystal forms, the loss of a ligand and decomposition weren't calculated, so a value doesn't show that it can be sublimed. Each molecule is in a cube that keeps it over 9 Å from its images, with a dipole correction. The crystal's k-mesh is 2×2×1 for its energies, in a primitive cell of 9.6×11.2×16.2 Å, and repeats over at least 10.5 Å for its relaxation. PBE0's exact exchange is cut off at 7 Å in both phases. No larger or smaller molecule was tried in the vapour. Its vibrations weren't calculated, so it has no vapour pressure, and the crystal's stability is untested.", "known_errors": ["In a check against measurements, rev-vdW-DF2 met our marks for enthalpies and temperatures, but missed our mark for changes between like compounds. They're mostly halides, carbonyls, cyclopentadienyls and β-diketonates, with no amide or alkoxide. Some vibrations, single points and gases' shapes were redone after its first scores.", "On 69 measured crystals the enthalpy's mean error was 13% in rev-vdW-DF2, 13% in r²SCAN-D4, 19% in r²SCAN+rVV10 and 11% in PBE0-D4, with biases of +8%, +3%, +17% and +3%. Part of that is the measurements', as two of one compound differ by 13% on average, in the 39 that have several. In rev-vdW-DF2 the change between 92 like pairs was off by 14 kJ/mol (81% of its mean size), with the right sign in 40 of the 53 changes of 10 kJ/mol or more.", "On 29, the kelvins at which a measured pressure is reached were off by 8%, 12%, 8% and 12%, in that order of methods, and the pressures by a mean 1.0, 1.6, 1.0 and 1.7 powers of ten. For the 16 metal-organics, hypothetical packings included, log10 of the calculated pressure over the measured one averaged +1.2, +1.9, +0.1 and +2.4, and 9 M(acac)3's entropies of sublimation were 12 to 20% too high, which r²SCAN+rVV10's high enthalpies offset.", "Hypothetical packings were off by 24% in 25 enthalpies and 15% in 6 temperatures, in rev-vdW-DF2. The worst temperature, ZrBr4's, was off by -44%.", "A second DFT program, our DFT code, repeated 44 early crystals' static energies on the same structures. It differed by a mean 1.5% in r²SCAN+rVV10, but was always lower in rev-vdW-DF2: by 4 to 7% for compounds with carbon, and by up to 18% for halides.", "In small crystals, 680 eV (six tested) or finer grids (five) moved the static energies by 0.6% at most. Another 3 Å on the least vacuum and the mesh's least repeat (eleven) moved them by up to 0.3%, or 2% in SbI3. A larger cell for the vibrations moved six crystals' entropies by up to 1.6%, and their lowest optical modes by up to 7%, but in 39 whose first cell had forces of over 0.04 eV/Å it moved the entropy by up to 6%, and in 17 of those a low mode by 10 to 58%. ", "For a random 30 early molecules of over 35 atoms, a longer search of the gas's shapes, from another seed, gained at most 0.6 kJ/mol (0.3% of the static energy). "], "spin": {"net_unpaired_electrons": "0", "about": "The lowest that was found in r²SCAN, for the molecule in its starting shape. It's held in both phases, with the crystal's molecules parallel.", "others_in_kJ_per_mol_above_it": {"2": 163}}, "sublimation": [{"change": "Ti(C9H16NO2)2(NEt2)2, crystal → Ti(C9H16NO2)2(NEt2)2, gas", "static_energy_kJ_per_mol": {"rev-vdW-DF2": 160.7, "r²SCAN-D4": 141.8, "r²SCAN+rVV10": 168.8, "PBE0-D4": 129.5, "range": "39.3 kJ/mol, 26% of their mean size"}, "enthalpy_at_298_K_kJ_per_mol_guessed_as_2RT_less": {"rev-vdW-DF2": 155.7, "r²SCAN-D4": 136.8, "r²SCAN+rVV10": 163.8, "PBE0-D4": 124.6, "range": "39.2 kJ/mol, 27% of their mean size"}}], "parts_of_the_first_static_energy_kJ_per_mol": {"parting_the_rigid_molecules_in_rev-vdW-DF2": 169.5, "their_relaxing_in_the_gas_in_rev-vdW-DF2": -8.9, "the_D4_term_of_r²SCAN-D4": 101.9, "the_D4_term_of_PBE0-D4": 158.2}, "in_rev-vdW-DF2": {"mean_bonds_Å": {"relaxed_crystal": {"Ti–O": 1.97, "Ti–N": 2.118}, "gas": {"Ti–O": 1.972, "Ti–N": 2.114}}, "crystal": {"density_g_per_cm3": 1.186, "short_contacts_between_molecules_Å": {"H···H": 2.16, "C···H": 2.78, "O···H": 2.64}, "space_group": "C2/c", "hall_symbol": "-C 2yc", "cell_Å_and_degrees": [20.3, 9.606, 17.102, 90.0, 116.534, 90.0], "fractional_sites": "Ti 0.0000 0.3078 0.7500; O 0.1832 0.6812 0.0496; O 0.8919 0.3207 0.7000; N 0.0032 0.1746 0.8379; N 0.9924 0.4953 0.8277; C 0.8601 0.4956 0.7740; C 0.8430 0.3863 0.7160; C 0.9323 0.5525 0.8244; C 0.2563 0.7219 0.1084; C 0.7651 0.3362 0.6648; C 0.9344 0.6874 0.8712; C 0.1231 0.0784 0.9489; C 0.8915 0.0863 0.8484; C 0.1799 0.5376 0.0261; C 0.0531 0.0553 0.8634; C 0.9588 0.1828 0.8852; C 0.0633 0.5630 0.8819; C 0.1004 0.4939 0.9722; H 0.8146 0.5459 0.7806; H 0.2774 0.6593 0.1693; H 0.7945 0.2103 0.0785; H 0.2545 0.8320 0.1249; H 0.7496 0.3388 0.5943; H 0.7256 0.3987 0.6776; H 0.7612 0.2266 0.6817; H 0.9771 0.6881 0.9394; H 0.8810 0.7081 0.8706; H 0.9464 0.7744 0.8374; H 0.1565 0.1617 0.9402; H 0.1561 0.9820 0.9690; H 0.1096 0.1080 0.0023; H 0.8573 0.1077 0.7785; H 0.8585 0.1030 0.8841; H 0.9080 0.9761 0.8552; H 0.2057 0.4738 0.0866; H 0.2123 0.5202 0.9891; H 0.0685 0.0328 0.8104; H 0.0243 0.9615 0.8708; H 0.9398 0.2906 0.8838; H 0.9927 0.1564 0.9552; H 0.0577 0.6759 0.8887; H 0.0989 0.5503 0.8493; H 0.0689 0.5165 0.0092; H 0.0990 0.3801 0.9623"}, "gas": {"Ti(C9H16NO2)2(NEt2)2": {"search": "The learned potential OrbMol-v2 relaxed 40 shaken starts, with any groups turned, and no other isomer tried. DFT relaxed the shape that it has in the crystal's start, and the potential's lowest. They ended within 0.3 kJ/mol.", "ligand_atoms_at_bonding_distance": "Ti has 4 N and 2 O", "dipole_D": 2.44, "structure_Å": "Ti 0.214 0.772 -0.048; O 1.847 -3.597 -3.729; O -3.312 -1.685 4.054; O -1.716 1.175 0.008; O 2.074 0.118 -0.088; N 0.500 1.937 -1.592; N 0.616 2.086 1.344; N -0.549 -0.926 -1.353; N 0.038 -0.915 1.466; C -2.877 -0.287 -1.438; C 2.365 -1.556 1.551; C -2.816 0.787 -0.573; C 2.837 -0.711 0.569; C -1.774 -1.135 -1.788; C 0.996 -1.672 1.961; C 2.847 -4.546 -4.064; C -4.646 -1.941 4.464; C -4.041 1.592 -0.227; C 4.290 -0.695 0.172; C -2.122 -2.313 -2.679; C 0.718 -2.751 2.991; C 2.794 2.205 -2.585; C -1.276 3.324 -2.667; C 2.885 2.477 2.309; C -1.183 3.605 2.226; C 2.405 -2.345 -3.324; C -3.161 -0.381 3.493; C 1.691 2.780 -1.688; C -0.395 2.068 -2.734; C 1.487 1.868 2.492; C 0.031 3.425 1.305; C 0.486 -1.891 -1.740; C -1.333 -1.160 1.928; C 1.279 -1.400 -2.956; C -1.722 -0.196 3.055; H -3.847 -0.530 -1.870; H 3.087 -2.212 2.039; H 3.477 -4.188 -4.902; H 3.504 -4.760 -3.198; H 2.334 -5.468 -4.365; H -4.977 -1.218 5.235; H -4.671 -2.954 4.885; H -5.348 -1.885 3.608; H -4.209 1.564 0.862; H -4.938 1.220 -0.738; H -3.882 2.648 -0.498; H 4.385 -0.929 -0.901; H 4.885 -1.413 0.750; H 4.705 0.316 0.316; H -1.427 -2.414 -3.524; H -3.139 -2.205 -3.075; H -2.081 -3.257 -2.111; H 1.658 -3.136 3.404; H 0.096 -2.383 3.820; H 0.179 -3.598 2.534; H 3.165 1.258 -2.167; H 3.639 2.910 -2.652; H 2.430 2.020 -3.608; H -1.884 3.312 -1.750; H -1.952 3.369 -3.536; H -0.672 4.244 -2.662; H 3.371 2.049 1.419; H 3.516 2.267 3.188; H 2.839 3.569 2.181; H -0.933 3.378 3.275; H -2.000 2.942 1.908; H -1.543 4.646 2.186; H 3.018 -1.925 -4.149; H 3.079 -2.504 -2.454; H -3.445 0.386 4.244; H -3.849 -0.269 2.625; H 2.095 2.924 -0.672; H 1.410 3.786 -2.065; H -1.046 1.182 -2.788; H 0.184 2.082 -3.682; H 1.592 0.786 2.666; H 1.028 2.286 3.413; H -0.274 3.639 0.268; H 0.800 4.179 1.573; H 0.070 -2.888 -1.946; H 1.177 -2.007 -0.891; H -1.481 -2.198 2.260; H -2.012 -1.001 1.076; H 0.608 -1.278 -3.825; H 1.697 -0.407 -2.728; H -1.056 -0.338 3.925; H -1.578 0.836 2.701"}}}, "run_times": ["r²SCAN single point on a molecule, to choose its spin, in VASP, 2 runs (87 atoms): 91 to 175 s each on 32 vCPUs (AMD EPYC, Intel Xeon).", "rev-vdW-DF2 relaxation of a crystal and its cell in VASP (174 atoms): 1,193 s on 16 vCPUs (Intel Xeon).", "single points on a crystal, up to r²SCAN+rVV10, in VASP (174 atoms): 859 s on 16 vCPUs (Intel Xeon).", "single points on a crystal, up to PBE0, in VASP (174 atoms): 6,066 s on 16 vCPUs (Intel Xeon).", "rev-vdW-DF2 single point on a molecule in its crystal's shape, in VASP (87 atoms): 302 s on 32 vCPUs (AMD EPYC).", "a search of a molecule's shapes, with the learned potential OrbMol-v2 (87 atoms): 323 s on 8 vCPUs (Intel Xeon).", "rev-vdW-DF2 relaxation of a molecule in VASP, 2 runs (87 atoms): 947 to 1,529 s each on 32 vCPUs (Intel Xeon).", "single points on a molecule, up to r²SCAN+rVV10, in VASP (87 atoms): 852 s on 32 vCPUs (Intel Xeon).", "single points on a molecule, up to PBE0, in VASP (87 atoms): 2,222 s on 32 vCPUs (AMD EPYC)."]}